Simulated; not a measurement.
{"formula": "Sc4FeAu3", "space_group": "P4/mmm", "property": "Mössbauer parameters", "of": {"nucleus": "197Au"}, "method": {"name": "r²SCAN", "program": "dft", "known_error": "Those of linear gold(I) were 11 to 38% too small, and those of square-planar gold(III) up to 1.9 mm/s off, most of all where the measured one is near zero. These runs use the DFT code's usual PAW data, as the ground state did."}, "notes": ["The hyperfine field rests on the calculated magnetic order, leaves out its orbital and dipolar parts, which can be as large, and isn't given as a value. It has hardly been tested at this nucleus, and may be several times off.", "Spin–orbit coupling is left out, which can move the gradients at and beside Au. In our tests it moved some heavy elements' by next to nothing, and Bi's in Bi₂Se₃ by over half.", "The gradients are those of the magnetic state, whose order, uneven filling of the orbitals or slight distortion can give a site a gradient or an asymmetry that the structure's symmetry forbids.", "The line was fitted to shifts from −1.47 to +2.45 mm/s, so one outside that range may be further off.", "The remaining notes are on the crystal's structure and ground state.", "r²SCAN puts the magnetic metals Cr, Fe and Co too low in energy beside many of their compounds, so one that has been made can seem unstable, most of all where that element is among its competing phases.", "r²SCAN can give a metal moments that are too large, or that the real one lacks, and can choose the wrong order."], "caution": "Some of these results are doubtful; see the notes after them.", "structure": {"cell": {"a": 3.329, "c": 13.471}, "sites": [["Sc", "2g", 0, 0, 0.1144], ["Sc", "2g", 0, 0, 0.3711], ["Fe", "1c", 0.5, 0.5, 0], ["Au", "1d", 0.5, 0.5, 0.5], ["Au", "2h", 0.5, 0.5, 0.244]], "relaxed_in": "r²SCAN", "starting_structure": "a guess, made by putting other elements into a known structure and scaling its cell"}, "values": {"sites": {"Au1": {"isomer_shift_mm_per_s": null, "quadrupole_splitting_mm_per_s": -0.09, "contact_hyperfine_field_T": null}, "Au2": {"isomer_shift_mm_per_s": null, "quadrupole_splitting_mm_per_s": -1.02, "Vzz_1e21_V_per_m2": -9.58, "asymmetry": 0, "Vzz_axis": "along c", "contact_hyperfine_field_T": null}}}, "ground_state": {"method": "r²SCAN", "program": "dft", "energy_above_hull_meV_per_atom": 75, "magnetic_order": "ferromagnetic", "kind_of_order_is_decided_in_this_method": false}, "notes_on_the_results": {"notes": ["The parameters are for atoms at rest. Velocities are for the γ ray of 77.3 keV. The splitting has the sign of eQVzz, for the ground level's tabulated quadrupole moment Q of +547 mb (Stone, IAEA, INDC(NDS)-0833, 2021). A site's number counts its element's sites in the structure's order.", "At Au1 the isomer shift comes out as +5.72 mm/s.", "At Au1, a coarser mesh of k-points changes the quadrupole splitting by 0.07 mm/s.", "So its gradient, in 10²¹ V/m², isn't given as a value: Vzz = −0.84 along c and η = 0.", "At Au1 the calculation gives a contact hyperfine field of −4.6 T, counted as positive along the crystal's net spin moment.", "At Au2 the isomer shift comes out as +5.89 mm/s.", "At Au2, a coarser mesh of k-points changes the quadrupole splitting by 0.08 mm/s.", "At Au2 the calculation gives a contact hyperfine field of +25.0 T, counted as positive along the crystal's net spin moment.", "By Löwdin's projections in the DFT code, Au1's d orbitals hold 9.60 electrons, and dxy + dx²−y² − (dxz + dyz)/2 − dz² is 0.00, with z along the axis of Vzz; Au2's d orbitals hold 9.60 electrons, and dxy + dx²−y² − (dxz + dyz)/2 − dz² is +0.01, with z along the axis of Vzz. These counts move charge from anions to cations, so they compare only between sites with like neighbours, and to about 0.03 electron. A positive imbalance makes Vzz more positive, but uneven p orbitals, which aren't counted, often outweigh it.", "The isomer shift is against a source in Pt, from the density at the nucleus by a straight line that is fitted to the measured shifts of 12 sites. It misses those by nearly a fifth of their range, so the shift isn't given as a value.", "The remaining notes are on the crystal's structure and ground state.", "The magnetic order is undecided, since the lowest states are too close to rank with confidence."]}, "run_times": {"this_property": ["r²SCAN single point with electric field gradients (8 atoms, 2,592 k-points, spin-polarised): 98 s on 16 vCPUs (Intel Xeon).", "r²SCAN single point with electric field gradients on a coarser k-mesh as a check (8 atoms, 1,200 k-points, spin-polarised): 2.0 min on 4 vCPUs (Intel Xeon).", "r²SCAN single point (8 atoms, 576 k-points, spin-polarised): 85 s on 4 vCPUs (AMD EPYC).", "Together these used 40 vCPU-minutes."]}}